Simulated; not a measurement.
{"formula": "Tl2Co(SeO4)2·6H2O", "space_group": "P2_1/c", "property": "magnetic ground state among collinear orders", "method": {"name": "r²SCAN+U (U = 2.3 eV on Co)", "program": "dft", "known_error": "On oxides and halides with a U in our tests, it told rightly whether a magnet has a net moment or is an antiferromagnet in 158 of 184, missed measured ordered moments by 0.3 μB on average, and gave an order to 10 of 11 that really have none. Its competing phases and elements may have used any of our builds. Put on one zero, their energies agreed within 0.13 meV per atom in nine of ten, but about one magnetic run in fifty ended in another state."}, "notes": ["The moments are spins alone, and a site's is that within a sphere whose radius is about 0.4 of its atom's shortest bond.", "The values with spin–orbit coupling rest on a further run, with no atom moved and the spins started along c. All the others leave it out.", "In our tests on oxides, the gap in r²SCAN with a U missed measured ones by 0.5 eV on average, and was about as often too wide as too narrow.", "With spin–orbit coupling a gap in r²SCAN+U is usually too narrow, so it needn't be nearer the real one than the gap without."], "caution": "Some of these results are doubtful; see the notes after them.", "structure": {"cell": {"a": 6.321, "b": 12.502, "c": 9.335, "beta": 104.84}, "sites": [["Tl", "4e", 0.3435, 0.1588, 0.6381], ["Co", "2a", 0, 0, 0], ["H", "4e", -0.0026, 0.1872, 0.8569], ["H", "4e", 0.0708, 0.5969, 0.7639], ["H", "4e", 0.0962, 0.1217, 0.249], ["H", "4e", 0.3169, 0.0831, 0.2158], ["H", "4e", 0.3308, 0.6407, 0.5249], ["H", "4e", 0.3342, 0.5589, 0.398], ["Se", "4e", 0.2689, 0.6328, 0.0888], ["O", "4e", 0.0347, 0.6764, 0.1158], ["O", "4e", 0.026, 0.1125, 0.8348], ["O", "4e", 0.1667, 0.1064, 0.1693], ["O", "4e", 0.2279, 0.5635, 0.9349], ["O", "4e", 0.2933, 0.5669, 0.4921], ["O", "4e", 0.3946, 0.5549, 0.2278], ["O", "4e", 0.4303, 0.7358, 0.083]], "relaxed_in": "r²SCAN+U (U = 2.3 eV on Co)", "starting_structure": "a calculated one from the Materials Project"}, "values": {"magnetic_order": "ferromagnetic", "kind_of_order_is_decided_in_this_method": false, "net_moment_μB_per_formula_unit": 3.0, "magnetisation_T": 0.098, "site_moments_μB": {"Co": 2.64}, "with_spin_orbit": {"sizes_of_spin_moments_μB": {"Co": 2.64}, "net_spin_moment_μB_per_formula_unit": 3.0}, "without_it_on_the_same_k_points": {"sizes_of_spin_moments_μB": {"Co": 2.64}, "net_spin_moment_μB_per_formula_unit": 3.0}}, "ground_state": {"method": "r²SCAN+U", "program": "dft", "energy_above_hull_meV_per_atom": 0}, "notes_on_the_results": {"notes": ["The lowest orders that were compared lie within 1 meV per magnetic atom of each other, so in this method the crystal would order only below about 10 K, if at all, unless other pairs of spins couple more strongly.", "The magnetic order is undecided, since the lowest states are too close to rank with confidence. One of them has opposed spins and no net moment, and the values are for another.", "This is the lowest state found from seven collinear starts. With the full k-points, and relaxed only where that promised a gain, the best other state, in which the share of Co–Co pairs that are opposed is none at 6.32 Å and all at 7.80 Å, lies within 0.1 meV per Co of it.", "The electrons with a U may settle in several states, and this is the lowest that a search found in this cell.", "The ground state's band edges weren't searched for again with spin–orbit coupling, so its gap with that may be too wide."]}}